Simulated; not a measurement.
{"material": "amorphous SiO₂/largely crystalline HfO₂ with an oxide layer of 75% Ce and 25% Lu", "family": "dipole layers between amorphous silica and largely crystalline hafnia", "design": {"dopant": "Lu", "codopant": "Ce", "share": 75}, "added_cations_1e14_per_cm2": {"Ce": 5.44, "Lu": 1.81}, "method": "Learned potentials made this structure. NEP89 quenched the two films, and PET-MAD relaxed them, and then, with every mass set to 25 u, melted the middle of the stack at 5000 K, held it at 3200 K for 4.5 ps, cooled it to 1400 K in 9 ps and then to 100 K, and relaxed it. r²SCAN at 500 eV (PAW, Γ point, dipole correction) then relaxed it for up to 12 steps, towards 0.12 eV/Å. Atoms tagged 0 stayed where the potentials put them, and those tagged 2 moved as one body. The undoped stacks' and crystalline oxides' values were calculated beforehand in the DFT code, with the same PAW files. A threshold shift is the vacuum step of a blank, which is the same stack with a layer of HfO₂, less this stack's.", "check_against_measurements": "This method missed its check: for six elements, differences between mean shifts were 0.32 V off, where 0.25 was allowed and predicting no change gives 0.44. That supports a large change's direction, and not its size. The other quantities are unchecked. No measured shift was compared for Ce. No measured shift was compared for Lu.", "limits": "There is no silicon channel, gate metal or fixed charge, and the layer was put at the interface by hand. The potentials have no explicit long-range electrostatics. PET-MAD's energies favour large dipoles more than r²SCAN's do, so it probably exaggerates differences between layers. The slab's free faces can set its gap. The melt's height is fixed by an assumed volume for each oxide, which the added thickness mostly repeats.", "note": "This is one small glass. Its step scatters from glass to glass by 0.6 to 1.2 V, depending on the layer, so only the mean of many is a prediction. A state's shares are as the DFT code divides it among the atoms, and another division would give other shares.", "zero_of_the_shifts": "The blank only adds HfO₂ to HfO₂, which should shift nothing, yet its vacuum step lies 0.26 ± 0.05 V from that of the stack with no layer, for an unknown cause. So the zero of these shifts is unsure by about that much, and those from the blank were mostly more negative than the measured ones.", "threshold_shift_of_all_cells_V": {"mean": -0.427, "standard_error": 0.062, "cells": 127, "mean_from_the_stack_with_no_layer": -0.159}, "r2SCAN": {"vacuum_step_hafnia_less_silica_eV": -0.514, "slab_gap_eV": 0.899, "highest_filled_state_shares": {"Si": 0.0, "O": 0.95, "Hf": 0.05, "Ce": 0.0, "Lu": 0.0}, "lowest_empty_state_shares": {"Si": 0.0, "O": 0.03, "Hf": 0.0, "Ce": 0.96, "Lu": 0.0}, "threshold_shift_V": -1.087, "largest_force_left_eV_per_angstrom": 0.096, "dopants": {"Ce": {"effective_coordination_number": 4.27, "oxygen_bond_angstrom": 2.191, "share_of_its_oxygens_on_Si": 0.62, "share_of_its_oxygens_on_Hf": 0.29}, "Lu": {"effective_coordination_number": 4.77, "oxygen_bond_angstrom": 2.194, "share_of_its_oxygens_on_Si": 0.5, "share_of_its_oxygens_on_Hf": 0.4}}, "Si_O_Si_bridges": 37, "oxygens_on_one_Si": 22, "O_O_bonds": 0}, "structure_from_the_learned_potentials": {"cell_angstrom": [10.5, 10.5, 29.0], "elements": "Si Si Si Si O Si O O O O O O O O Si O Si O O O O Si Si O Si O Si Si O Si O Si O O Si O O Si Si O Si O O O Si O Si O O O O O O O O Si O O O Si O O O O O O Si O O O Si O O O O Hf Hf Hf O O Hf O Hf O Hf O O Hf O O Hf Hf O O Hf Hf O O Hf Hf O O O O Hf O O Hf O Hf O O Hf O O O O O O O Hf O O O O Hf Hf O O O O O Hf Hf O O O O O O O O Hf Hf O Ce O O O Lu O O O O Ce Lu O O O Ce O O Ce O Ce Ce O", "tags": "10110101010010101001100110010000001010010001110011011111001011010101111012222222211112211112212111111122111221212121221211121121221112221212222211111111111111111111111", "positions_angstrom": [[6.541, 7.34, 12.262], [0.029, 0.477, 6.056], [3.203, 2.719, 15.659], [1.662, 1.578, 9.923], [0.359, 4.674, 5.417], [4.884, 1.177, 13.935], [9.82, 3.483, 7.439], [8.369, 3.012, 9.55], [0.684, 6.24, 7.627], [6.039, 7.74, 13.779], [0.181, 1.954, 5.405], [3.672, 9.9, 7.709], [10.27, 7.094, 10.19], [10.15, 7.222, 5.428], [4.791, 3.95, 9.357], [7.643, 7.976, 5.506], [10.39, 6.012, 9.014], [6.54, 6.491, 7.304], [8.519, 3.264, 5.136], [5.549, 2.961, 10.36], [0.057, 1.678, 9.982], [5.299, 6.483, 8.316], [2.772, 0.63, 7.107], [9.357, 4.012, 12.169], [8.988, 1.635, 10.17], [7.267, 3.893, 7.359], [9.726, 9.904, 8.577], [2.695, 10.273, 16.608], [4.418, 3.445, 7.808], [9.18, 8.419, 5.933], [9.658, 9.838, 5.257], [4.358, 3.107, 6.237], [4.987, 6.878, 5.226], [2.139, 1.494, 8.335], [2.073, 4.438, 10.676], [1.559, 10.446, 6.265], [2.096, 0.307, 10.862], [0.732, 6.16, 5.997], [6.57, 6.749, 5.716], [5.168, 7.97, 8.932], [3.713, 6.039, 5.888], [9.44, 8.628, 7.552], [3.912, 6.239, 7.492], [10.156, 4.758, 16.455], [4.083, 9.148, 9.094], [1.225, 8.776, 12.106], [8.556, 4.02, 8.314], [9.779, 0.637, 7.501], [1.966, 5.245, 12.082], [1.714, 3.269, 15.52], [2.232, 6.563, 5.495], [2.156, 2.82, 10.792], [5.727, 5.299, 9.3], [5.09, 6.702, 11.77], [0.688, 4.791, 9.826], [9.424, 6.051, 15.711], [7.074, 5.351, 5.066], [8.817, 5.601, 8.637], [3.833, 9.152, 16.34], [9.993, 3.36, 5.828], [3.421, 4.717, 9.861], [7.689, 6.184, 12.156], [3.708, 4.437, 5.54], [0.474, 9.506, 9.452], [3.584, 1.677, 6.148], [7.629, 3.464, 14.34], [7.146, 3.866, 5.734], [5.89, 0.791, 15.156], [2.806, 8.489, 9.867], [8.549, 0.122, 9.541], [1.581, 9.239, 10.613], [5.812, 2.971, 5.504], [2.341, 5.714, 18.181], [0.575, 6.576, 23.882], [7.578, 6.576, 23.874], [4.078, 10.457, 22.404], [5.827, 2.622, 23.504], [7.578, 10.459, 22.406], [5.828, 4.092, 22.112], [9.33, 6.621, 21.919], [9.327, 2.621, 23.511], [8.842, 0.609, 18.013], [6.28, 4.565, 15.587], [7.391, 5.346, 20.325], [0.54, 4.591, 18.334], [5.829, 6.62, 21.919], [9.328, 4.093, 22.12], [3.865, 4.304, 18.458], [9.633, 3.224, 18.875], [7.758, 5.884, 15.856], [5.766, 1.324, 19.798], [7.578, 5.207, 22.401], [7.574, 3.769, 23.932], [1.964, 3.11, 18.697], [0.578, 5.209, 22.407], [7.421, 1.19, 16.408], [6.198, 0.461, 18.054], [7.544, 7.925, 20.081], [9.197, 1.486, 19.766], [2.408, 1.253, 19.595], [4.065, 5.335, 20.243], [4.145, 7.864, 19.786], [2.324, 1.373, 21.922], [2.326, 9.345, 22.12], [7.53, 9.351, 18.59], [6.171, 7.913, 17.958], [0.543, 0.723, 20.204], [0.576, 10.459, 22.407], [5.829, 1.369, 21.921], [7.757, 4.298, 18.672], [2.324, 6.623, 21.923], [9.37, 8.635, 18.403], [4.078, 5.208, 22.403], [7.117, 3.182, 16.95], [4.079, 6.574, 23.877], [6.976, 8.722, 11.547], [9.327, 9.344, 22.115], [4.078, 3.767, 23.93], [5.812, 5.165, 18.225], [5.828, 9.341, 22.115], [5.821, 6.768, 19.727], [7.588, 0.128, 20.295], [8.206, 1.56, 11.568], [0.577, 1.327, 23.882], [7.665, 9.511, 16.373], [9.54, 7.198, 19.865], [2.327, 2.621, 23.507], [4.062, 0.242, 20.306], [7.576, 9.018, 23.932], [0.574, 9.019, 23.933], [4.308, 2.572, 19.318], [7.346, 2.65, 19.774], [2.423, 6.947, 19.875], [2.326, 7.872, 23.508], [4.078, 9.016, 23.931], [0.578, 3.769, 23.934], [3.914, 2.469, 14.207], [7.578, 1.326, 23.881], [4.241, 3.724, 16.461], [4.077, 1.325, 23.876], [2.328, 4.094, 22.118], [9.327, 1.372, 21.925], [5.828, 7.87, 23.504], [9.326, 7.87, 23.505], [3.304, 1.258, 16.347], [6.382, 0.205, 11.166], [0.66, 1.648, 13.381], [9.904, 7.554, 15.92], [4.768, 10.324, 9.957], [9.929, 9.549, 16.538], [9.222, 5.785, 18.492], [5.514, 4.606, 13.607], [9.923, 5.633, 14.182], [9.21, 1.221, 15.494], [10.06, 5.986, 12.118], [1.852, 10.433, 13.399], [1.45, 9.996, 15.548], [0.836, 8.067, 19.958], [0.618, 5.469, 20.228], [7.141, 3.681, 12.258], [4.819, 6.204, 15.479], [5.88, 1.635, 12.726], [5.752, 8.339, 15.895], [3.957, 10.456, 13.43], [4.08, 6.106, 13.464], [10.189, 2.971, 14.506], [2.126, 10.413, 18.121]]}, "structure_after_r2SCAN": {"cell_angstrom": [10.5, 10.5, 29.0], "elements": "Si Si Si Si O Si O O O O O O O O Si O Si O O O O Si Si O Si O Si Si O Si O Si O O Si O O Si Si O Si O O O Si O Si O O O O O O O O Si O O O Si O O O O O O Si O O O Si O O O O Hf Hf Hf O O Hf O Hf O Hf O O Hf O O Hf Hf O O Hf Hf O O Hf Hf O O O O Hf O O Hf O Hf O O Hf O O O O O O O Hf O O O O Hf Hf O O O O O Hf Hf O O O O O O O O Hf Hf O Ce O O O Lu O O O O Ce Lu O O O Ce O O Ce O Ce Ce O", "tags": "10110101010010101001100110010000001010010001110011011111001011010101111012222222211112211112212111111122111221212121221211121121221112221212222211111111111111111111111", "positions_angstrom": [[6.422, 7.372, 12.192], [0.029, 0.477, 6.056], [2.968, 2.663, 15.458], [1.654, 1.575, 9.92], [0.359, 4.674, 5.417], [4.698, 1.006, 13.811], [9.82, 3.483, 7.439], [8.338, 2.992, 9.531], [0.684, 6.24, 7.627], [5.925, 7.761, 13.698], [0.181, 1.954, 5.405], [3.672, 9.9, 7.709], [10.266, 7.106, 10.158], [10.15, 7.222, 5.428], [4.747, 3.965, 9.343], [7.643, 7.976, 5.506], [10.389, 6.007, 9.002], [6.54, 6.491, 7.304], [8.519, 3.264, 5.136], [5.494, 2.966, 10.354], [0.05, 1.701, 9.984], [5.299, 6.483, 8.316], [2.772, 0.63, 7.107], [9.175, 4.015, 12.116], [8.989, 1.655, 10.197], [7.267, 3.893, 7.359], [9.726, 9.904, 8.577], [2.344, 10.284, 16.501], [4.418, 3.445, 7.808], [9.18, 8.419, 5.933], [9.658, 9.838, 5.257], [4.358, 3.107, 6.237], [4.987, 6.878, 5.226], [2.139, 1.494, 8.335], [2.033, 4.433, 10.669], [1.559, 10.446, 6.265], [2.068, 0.285, 10.845], [0.732, 6.16, 5.997], [6.57, 6.749, 5.716], [5.174, 7.984, 8.912], [3.713, 6.039, 5.888], [9.44, 8.628, 7.552], [3.912, 6.239, 7.492], [9.899, 4.681, 16.311], [4.056, 9.128, 9.091], [1.163, 8.736, 12.057], [8.556, 4.02, 8.314], [9.779, 0.637, 7.501], [1.914, 5.246, 12.066], [1.493, 3.221, 15.225], [2.232, 6.563, 5.495], [2.155, 2.816, 10.791], [5.706, 5.296, 9.31], [4.981, 6.774, 11.648], [0.653, 4.774, 9.817], [9.168, 6.013, 15.639], [7.074, 5.351, 5.066], [8.817, 5.601, 8.637], [3.468, 9.147, 16.288], [9.993, 3.36, 5.828], [3.381, 4.727, 9.85], [7.551, 6.195, 12.087], [3.708, 4.437, 5.54], [0.482, 9.506, 9.423], [3.584, 1.677, 6.148], [7.35, 3.457, 14.212], [7.146, 3.866, 5.734], [5.65, 0.622, 15.069], [2.778, 8.444, 9.836], [8.564, 0.129, 9.555], [1.567, 9.211, 10.584], [5.812, 2.971, 5.504], [1.986, 5.651, 18.028], [0.196, 6.509, 23.73], [7.199, 6.508, 23.723], [3.698, 10.39, 22.253], [5.448, 2.554, 23.353], [7.198, 10.392, 22.254], [5.448, 4.025, 21.96], [8.95, 6.553, 21.768], [8.947, 2.554, 23.36], [8.518, 0.571, 17.888], [5.963, 4.607, 15.508], [7.011, 5.287, 20.165], [0.199, 4.53, 18.226], [5.449, 6.552, 21.768], [8.949, 4.025, 21.969], [3.521, 4.26, 18.291], [9.275, 3.174, 18.751], [7.521, 5.829, 15.734], [5.39, 1.254, 19.644], [7.199, 5.14, 22.25], [7.194, 3.702, 23.78], [1.618, 3.062, 18.55], [0.198, 5.142, 22.256], [7.163, 1.171, 16.332], [5.88, 0.395, 17.889], [7.179, 7.858, 19.938], [8.827, 1.451, 19.656], [2.031, 1.222, 19.474], [3.716, 5.259, 20.065], [3.785, 7.804, 19.658], [1.945, 1.305, 21.771], [1.947, 9.278, 21.969], [7.206, 9.288, 18.474], [5.82, 7.905, 17.794], [0.17, 0.687, 20.065], [0.196, 10.392, 22.256], [5.45, 1.302, 21.77], [7.406, 4.238, 18.544], [1.944, 6.556, 21.772], [9.045, 8.598, 18.314], [3.698, 5.14, 22.252], [6.804, 3.15, 16.784], [3.7, 6.507, 23.726], [6.935, 8.732, 11.472], [8.947, 9.276, 21.964], [3.699, 3.7, 23.779], [5.476, 5.13, 18.007], [5.449, 9.274, 21.964], [5.459, 6.728, 19.565], [7.22, 0.072, 20.145], [8.16, 1.573, 11.572], [0.197, 1.259, 23.731], [7.423, 9.468, 16.25], [9.188, 7.121, 19.736], [1.948, 2.554, 23.356], [3.679, 0.196, 20.136], [7.196, 8.95, 23.781], [0.195, 8.952, 23.781], [3.971, 2.514, 19.108], [6.97, 2.586, 19.613], [2.067, 6.88, 19.729], [1.947, 7.804, 23.357], [3.699, 8.949, 23.78], [0.198, 3.702, 23.783], [3.703, 2.287, 14.044], [7.198, 1.259, 23.73], [3.956, 3.712, 16.251], [3.697, 1.258, 23.725], [1.948, 4.027, 21.967], [8.947, 1.305, 21.774], [5.448, 7.802, 23.353], [8.947, 7.803, 23.354], [2.997, 1.257, 16.263], [6.4, 0.215, 11.03], [0.38, 1.579, 13.188], [9.683, 7.499, 15.901], [4.673, 10.302, 10.003], [9.666, 9.523, 16.487], [8.872, 5.732, 18.328], [5.241, 4.618, 13.509], [9.71, 5.687, 14.094], [8.94, 1.229, 15.385], [9.889, 5.983, 12.058], [1.666, 10.444, 13.314], [1.141, 10.015, 15.396], [0.484, 7.993, 19.832], [0.244, 5.408, 20.086], [6.935, 3.704, 12.204], [4.577, 6.282, 15.34], [5.728, 1.467, 12.632], [5.447, 8.517, 15.777], [3.783, 10.25, 13.395], [3.887, 6.207, 13.334], [9.949, 2.91, 14.362], [1.66, 10.414, 17.96]]}, "run_times": ["melt and quench of 2 cells with the learned potential PET-MAD, 64 runs (167 atoms): 2,022 to 11,481 s each on 4 vCPUs (AMD EPYC, Intel Xeon).", "r²SCAN relaxation, 128 runs (167 atoms): 419 to 11,751 s each on 16 vCPUs (AMD EPYC, Intel Xeon).", "HSE06 single point, 4 runs (167 atoms): 603 to 1,278 s each on 16 vCPUs (AMD EPYC, Intel Xeon)."]}